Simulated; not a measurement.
{"material": "amorphous Si₀.₆Ge₀.₄O₁.₄₅N₀.₃₆ on GaN", "family": "amorphous insulators on GaN and silicon carbide", "design": {"channel": "GaN", "host": "Si", "guest": "Ge", "share": 0.4, "nitrogen": 0.2}, "what": "one cell of amorphous Si₀.₆Ge₀.₄O₁.₄₅N₀.₃₆", "formula": "Ge17N16O60Si25", "method": "Quenched from the melt with the learned potential PET-MAD, which also gave the vibrations, and relaxed with its cell in r²SCAN (our DFT code). The gap with vibrations is from one snapshot, so its difference from the gap at rest is noisy. A gap is at Γ. It passes over one filled level for every 20 anions, and up to as many empty ones that are spread over fewer than ten atoms. The optical permittivity is from r²SCAN in VASP.", "check_against_measurements": {"summary": "Barriers for holes were compared with 18 photoemission values from three groups, mostly of simple oxides on GaN. A change of insulator within one group's values was 0.63 eV off, against 1.03 eV for predicting no change, but among the metal oxides alone it was hardly better than predicting no change. Barriers for electrons failed the same check (1.6 eV off, no better than no change), and oxynitrides, the interface's own dipole and the other properties are unchecked.", "properties": {"barrier for holes": {"bar": "missed, with an error in a change of 0.63 eV, where 0.5 was allowed and predicting no change gives 1.03", "least_change_taken_as_resolved": "0.65 eV"}}, "failed": {"barrier for electrons": "an error in a change of 1.63 eV, against a bar of 0.50 and 1.60 for predicting no change"}}, "known_limit": "Against 12 measured cases on GaN and SiC, ten of this method's conduction edges were within about 0.8 eV, as often high as low. MgO's was about 3 eV too low, and that of an oxide of Al and Ti 1.5 eV too high. So a change in the barrier for electrons between insulators was no better than predicting none.", "caveats": ["By our own rule, a cell is partly crystallised if its cations' strongest Bragg peak is over half a perfect crystal's. Glassy ones have 0.15 to 0.4 of it, and some lie between.", "The hybrid's gaps of these glasses can miss those of real films by about 2 eV either way. Silica's is 9.9 eV against a measured 8.9 (Afanas'ev and Stesmans, 2000), and MgO's barriers on GaN are 2.3 eV for holes and 0.1 for electrons, against a measured 1.2 and 2.8 (Supardan and colleagues, 2019)."], "quench_ps": 13.8, "partly_crystallised": false, "density_g_cm3": 2.757, "optical_permittivity_zz": 2.494, "gap_ev": {"r2scan": 3.416, "hse06": 4.325, "dielectric_dependent_pbe0": 6.371, "dielectric_dependent_pbe0_with_vibrations": 6.328}, "cations": {"Ge": {"anions_around": 3.824, "median_bond_angstrom": 1.779}, "Si": {"anions_around": 4.0, "median_bond_angstrom": 1.634}}, "largest_force_left_ev_angstrom": 0.057, "structure_from_learned_potential": {"lattice_angstrom": [[12.338, 0.0, 0.0], [0.0, 12.338, 0.0], [0.0, 0.0, 12.338]], "sites_fractional": [["O", 0.5318, 0.6425, 0.2282], ["O", 0.7327, 0.5623, 0.8208], ["O", 0.7215, 0.9247, 0.2869], ["O", 0.1162, 0.4051, 0.7749], ["Si", 0.2937, 0.8786, 0.5956], ["Si", 0.7739, 0.192, 0.4906], ["Ge", 0.4691, 0.7525, 0.4849], ["Si", 0.3517, 0.3336, 0.5869], ["O", 0.6802, 0.4421, 0.0813], ["O", 0.9945, 0.022, 0.6453], ["O", 0.2855, 0.4108, 0.2134], ["Si", 0.574, 0.279, 0.5324], ["O", 0.6067, 0.1347, 0.7954], ["N", 0.6594, 0.7545, 0.8936], ["Ge", 0.0233, 0.4588, 0.0371], ["Si", 0.2463, 0.4341, 0.7882], ["Ge", 0.0915, 0.263, 0.7623], ["O", 0.447, 0.4441, 0.3311], ["O", 0.7697, 0.0956, 0.1768], ["Ge", 0.4333, 0.1923, 0.0199], ["O", 0.9244, 0.199, 0.2731], ["Ge", 0.8979, 0.1484, 0.1367], ["O", 0.7042, 0.9748, 0.9086], ["Si", 0.5256, 0.5095, 0.5775], ["O", 0.2778, 0.5626, 0.7743], ["O", 0.8272, 0.5571, 0.2103], ["Ge", 0.4395, 0.0873, 0.5429], ["O", 0.5497, 0.4952, 0.9209], ["O", 0.55, 0.5425, 0.7031], ["O", 0.0774, 0.4921, 0.1658], ["O", 0.4701, 0.4307, 0.1182], ["O", 0.5012, 0.9015, 0.8751], ["O", 0.2839, 0.3966, 0.9067], ["Ge", 0.973, 0.4779, 0.4497], ["O", 0.167, 0.9095, 0.5701], ["O", 0.7843, 0.3113, 0.4342], ["N", 0.1438, 0.7296, 0.8371], ["O", 0.4139, 0.1023, 0.4018], ["O", 0.8127, 0.0636, 0.7426], ["Si", 0.222, 0.8594, 0.8273], ["Si", 0.023, 0.2674, 0.322], ["Si", 0.724, 0.428, 0.4459], ["O", 0.9923, 0.3956, 0.3365], ["Si", 0.6111, 0.9029, 0.6024], ["N", 0.5467, 0.282, 0.9851], ["O", 0.4628, 0.0543, 0.0305], ["O", 0.1314, 0.2197, 0.6347], ["O", 0.88, 0.7262, 0.8629], ["Si", 0.6202, 0.4968, 0.8072], ["N", 0.301, 0.223, 0.0443], ["Si", 0.913, 0.1183, 0.6807], ["Ge", 0.4232, 0.9229, 0.9884], ["Si", 0.2349, 0.6775, 0.7272], ["N", 0.6677, 0.4965, 0.3382], ["N", 0.2947, 0.8047, 0.7199], ["O", 0.1267, 0.2613, 0.2427], ["O", 0.5613, 0.0162, 0.5559], ["O", 0.7524, 0.7107, 0.3467], ["Si", 0.4101, 0.3802, 0.2235], ["Ge", 0.1609, 0.3738, 0.1667], ["O", 0.5812, 0.0896, 0.2694], ["Si", 0.7249, 0.0817, 0.8379], ["O", 0.9886, 0.5942, 0.6945], ["Si", 0.6316, 0.8755, 0.8536], ["O", 0.8774, 0.1715, 0.5665], ["O", 0.0299, 0.612, 0.456], ["N", 0.1137, 0.3416, 0.0287], ["O", 0.7586, 0.1907, 0.9097], ["O", 0.174, 0.2094, 0.8629], ["Si", 0.7589, 0.6704, 0.8974], ["O", 0.4106, 0.4479, 0.5655], ["N", 0.4146, 0.8326, 0.1074], ["N", 0.451, 0.2334, 0.5849], ["Si", 0.1244, 0.2938, 0.5273], ["Ge", 0.6349, 0.2543, 0.8693], ["O", 0.3064, 0.3504, 0.708], ["O", 0.1876, 0.6517, 0.6085], ["Ge", 0.4677, 0.7709, 0.2395], ["O", 0.6522, 0.9095, 0.7245], ["O", 0.0415, 0.5684, 0.9459], ["N", 0.5292, 0.8216, 0.3648], ["O", 0.672, 0.2028, 0.5738], ["O", 0.6476, 0.3682, 0.7863], ["Si", 0.0719, 0.9204, 0.6599], ["Ge", 0.9851, 0.7118, 0.7764], ["Si", 0.4974, 0.1722, 0.326], ["Ge", 0.5353, 0.5534, 0.3412], ["Ge", 0.6794, 0.8283, 0.3791], ["Ge", 0.1441, 0.6621, 0.9717], ["O", 0.2868, 0.8994, 0.9332], ["O", 0.7043, 0.8652, 0.5144], ["N", 0.1456, 0.7419, 0.0968], ["Si", 0.5619, 0.4178, 0.0276], ["Ge", 0.0479, 0.667, 0.5832], ["O", 0.3494, 0.9984, 0.6069], ["N", 0.0065, 0.7965, 0.6545], ["Si", 0.7762, 0.583, 0.3287], ["N", 0.2591, 0.6266, 0.0534], ["N", 0.8318, 0.5194, 0.4457], ["O", 0.4397, 0.2496, 0.2341], ["O", 0.5652, 0.2548, 0.4019], ["O", 0.3349, 0.7997, 0.4989], ["Ge", 0.2891, 0.7516, 0.1292], ["O", 0.52, 0.8075, 0.6043], ["O", 0.0673, 0.2206, 0.4362], ["O", 0.7854, 0.621, 0.0173], ["O", 0.9615, 0.2089, 0.7651], ["Si", 0.2213, 0.2894, 0.9588], ["O", 0.7549, 0.1014, 0.3992], ["O", 0.8855, 0.4315, 0.0447], ["Si", 0.7915, 0.514, 0.0897], ["Si", 0.7086, 0.0562, 0.2841], ["O", 0.0506, 0.4038, 0.5461], ["O", 0.3303, 0.7313, 0.2651], ["O", 0.2521, 0.3205, 0.5015], ["O", 0.1299, 0.9401, 0.7804], ["N", 0.5145, 0.6122, 0.4798], ["N", 0.6191, 0.4122, 0.5391]]}, "structure_after_r2scan": {"lattice_angstrom": [[12.565, -0.032, -0.232], [-0.032, 11.982, 0.062], [-0.232, 0.062, 12.488]], "sites_fractional": [["O", 0.5285, 0.6498, 0.2293], ["O", 0.7418, 0.5519, 0.8229], ["O", 0.714, 0.927, 0.2865], ["O", 0.1268, 0.407, 0.7668], ["Si", 0.288, 0.8803, 0.5921], ["Si", 0.7669, 0.1917, 0.4952], ["Ge", 0.4605, 0.759, 0.4802], ["Si", 0.355, 0.3365, 0.5982], ["O", 0.6869, 0.4417, 0.0761], ["O", 0.9891, 0.0219, 0.6498], ["O", 0.2966, 0.4182, 0.1851], ["Si", 0.572, 0.2814, 0.5344], ["O", 0.6051, 0.131, 0.7917], ["N", 0.6691, 0.7456, 0.8899], ["Ge", 0.0244, 0.4548, 0.0448], ["Si", 0.2541, 0.4295, 0.7938], ["Ge", 0.0902, 0.2635, 0.7637], ["O", 0.4431, 0.449, 0.3259], ["O", 0.7618, 0.1145, 0.1883], ["Ge", 0.4327, 0.1913, 0.0139], ["O", 0.9482, 0.1831, 0.2684], ["Ge", 0.8902, 0.1463, 0.1381], ["O", 0.7065, 0.9714, 0.9065], ["Si", 0.5272, 0.5171, 0.5784], ["O", 0.2885, 0.5606, 0.7784], ["O", 0.8215, 0.56, 0.2131], ["Ge", 0.4366, 0.0886, 0.5402], ["O", 0.5561, 0.5024, 0.9182], ["O", 0.5587, 0.5558, 0.7006], ["O", 0.0812, 0.4957, 0.1711], ["O", 0.4845, 0.4355, 0.1176], ["O", 0.5062, 0.8881, 0.8734], ["O", 0.2776, 0.3938, 0.9163], ["Ge", 0.968, 0.4727, 0.4484], ["O", 0.1633, 0.9161, 0.5677], ["O", 0.7761, 0.3118, 0.4355], ["N", 0.1469, 0.724, 0.8324], ["O", 0.4096, 0.103, 0.3997], ["O", 0.8117, 0.0653, 0.7456], ["Si", 0.224, 0.8575, 0.8206], ["Si", 0.0342, 0.2619, 0.3271], ["Si", 0.7197, 0.4318, 0.4481], ["O", 0.9859, 0.3878, 0.3382], ["Si", 0.6064, 0.9018, 0.6024], ["N", 0.5436, 0.2839, 0.9796], ["O", 0.4745, 0.053, 0.0138], ["O", 0.1323, 0.2132, 0.6427], ["O", 0.8855, 0.7259, 0.8545], ["Si", 0.6225, 0.5018, 0.8061], ["N", 0.3023, 0.2072, 0.0415], ["Si", 0.9089, 0.1195, 0.683], ["Ge", 0.4291, 0.9176, 0.9801], ["Si", 0.2352, 0.6719, 0.7267], ["N", 0.663, 0.4999, 0.3393], ["N", 0.2904, 0.8033, 0.7141], ["O", 0.1461, 0.274, 0.2669], ["O", 0.5572, 0.018, 0.5541], ["O", 0.7465, 0.7156, 0.3475], ["Si", 0.416, 0.3858, 0.215], ["Ge", 0.167, 0.3782, 0.1742], ["O", 0.5751, 0.0911, 0.2719], ["Si", 0.724, 0.0818, 0.8356], ["O", 0.9844, 0.5869, 0.6892], ["Si", 0.6347, 0.8689, 0.8514], ["O", 0.8723, 0.172, 0.5683], ["O", 0.0288, 0.6091, 0.4537], ["N", 0.1144, 0.3344, 0.0415], ["O", 0.7536, 0.1942, 0.9081], ["O", 0.163, 0.2069, 0.8708], ["Si", 0.7708, 0.6651, 0.8945], ["O", 0.4127, 0.4544, 0.5762], ["N", 0.4146, 0.8333, 0.102], ["N", 0.4517, 0.2358, 0.5849], ["Si", 0.1251, 0.2904, 0.5359], ["Ge", 0.628, 0.2531, 0.8674], ["O", 0.3207, 0.345, 0.7217], ["O", 0.183, 0.6375, 0.6126], ["Ge", 0.4634, 0.78, 0.2373], ["O", 0.6496, 0.9065, 0.7236], ["O", 0.0416, 0.562, 0.9479], ["N", 0.523, 0.8307, 0.3644], ["O", 0.6702, 0.204, 0.577], ["O", 0.6343, 0.3681, 0.7814], ["Si", 0.0721, 0.9225, 0.6564], ["Ge", 0.9858, 0.7074, 0.7693], ["Si", 0.4928, 0.1735, 0.3271], ["Ge", 0.5333, 0.5583, 0.3418], ["Ge", 0.6711, 0.8319, 0.3813], ["Ge", 0.1449, 0.6591, 0.9681], ["O", 0.294, 0.8975, 0.9235], ["O", 0.6962, 0.8634, 0.5171], ["N", 0.1475, 0.7452, 0.0886], ["Si", 0.5673, 0.4214, 0.0243], ["Ge", 0.047, 0.6606, 0.5817], ["O", 0.3467, 0.0018, 0.6042], ["N", 0.0103, 0.7939, 0.6494], ["Si", 0.7717, 0.5855, 0.3282], ["N", 0.256, 0.6217, 0.0556], ["N", 0.8307, 0.5201, 0.4438], ["O", 0.4388, 0.2518, 0.2322], ["O", 0.5603, 0.2557, 0.4058], ["O", 0.3278, 0.8029, 0.4951], ["Ge", 0.2889, 0.7534, 0.1234], ["O", 0.5129, 0.8079, 0.6018], ["O", 0.074, 0.2128, 0.443], ["O", 0.8055, 0.6184, 0.0142], ["O", 0.9594, 0.2163, 0.7614], ["Si", 0.2162, 0.2833, 0.9678], ["O", 0.7474, 0.0989, 0.4052], ["O", 0.8904, 0.4236, 0.0606], ["Si", 0.7978, 0.5124, 0.0921], ["Si", 0.7014, 0.0619, 0.2873], ["O", 0.0455, 0.3981, 0.5478], ["O", 0.3287, 0.7409, 0.2607], ["O", 0.2497, 0.3255, 0.5189], ["O", 0.1335, 0.9421, 0.7753], ["N", 0.5109, 0.6172, 0.4765], ["N", 0.6172, 0.4184, 0.5387]]}, "run_times": ["r²SCAN and HSE06 on the channel's crystal in our DFT code (4 atoms): 11 s on 16 vCPUs (Intel Xeon).", "melt, quench and vibrations of the glass with PET-MAD, 6 runs (118 atoms): 2,638 to 5,033 s each on 4 vCPUs (AMD EPYC).", "r²SCAN relaxation of the glass in our DFT code, 6 runs (118 atoms): 192 to 680 s each on 16 vCPUs (AMD EPYC, Intel Xeon).", "levels of the glass in our DFT code, once with HSE06 and twice with dielectric-dependent PBE0, 6 runs (118 atoms): 280 to 522 s each on 16 vCPUs (AMD EPYC, Intel Xeon).", "melt and quench of the insulator on the channel with PET-MAD, 10 runs (303 atoms): 642 to 4,480 s each on 16 vCPUs (AMD EPYC, Intel Xeon).", "r²SCAN relaxation of the stack in our DFT code, 10 runs (393 atoms): 382 to 1,134 s each on 16 vCPUs (AMD EPYC, Intel Xeon)."]}